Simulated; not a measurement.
{"formula": "LaYSe3", "space_group": "Pnma", "property": "dielectric response", "method": {"name": "r²SCAN perturbation theory for the field, and r²SCAN+rVV10 finite displacements for the vibrations, at 0 K", "program": "dft", "known_error": "In our tests against measurements, in r²SCAN, electronic permittivities of main-group and closed-shell compounds were typically 4% too high (65 crystals), and static ones under 20 were 4% off (85, mostly measured at room temperature)."}, "notes": ["In our tests on crystals that have gaps under 1.5 eV and no Pb or Bi, the electronic permittivity was up to 40% off.", "The indices and the reflectance, at normal incidence, hold well below the gap and above the vibrations, and the polarisability is by Clausius and Mossotti's relation. A single permittivity is a mean over directions, and the single index and the reflectance follow from the mean electronic permittivity. The principal indices are listed lowest first, and the birefringence is their spread.", "Tensors have x along a and y in the plane of a and b, and a Born tensor is that of the atom at its site's listed position, with a row for each direction of the field. An element's sites are numbered in the structure's order.", "The listed frequencies are harmonic, at Γ and transverse, with each degenerate set given once. Stability away from Γ wasn't calculated."], "caution": "Some of these results are doubtful; see the notes after them.", "structure": {"cell": {"a": 7.782, "b": 4.198, "c": 16.047}, "sites": [["La", "4c", 0.1396, 0.25, 0.2001], ["Y", "4c", 0.272, 0.25, 0.9567], ["Se", "4c", 0.0099, 0.25, 0.3951], ["Se", "4c", 0.1526, 0.25, 0.7846], ["Se", "4c", 0.3742, 0.25, 0.5602]], "relaxed_in": "r²SCAN+rVV10", "starting_structure": "a calculated one from the Alexandria database"}, "values": {"static_permittivity": 18.5, "electronic_permittivity": 8.02, "ionic_permittivity": 10.5, "refractive_index": 2.83, "principal_refractive_indices": [2.818, 2.824, 2.856], "birefringence": 0.038, "reflectance_below_the_gap": 0.229, "electronic_polarisability_Å3_per_formula_unit": 21.9, "static_permittivity_tensor": [[18.2, 0, 0], [0, 17.2, 0], [0, 0, 19.9]], "electronic_permittivity_tensor": [[7.94, 0, 0], [0, 7.98, 0], [0, 0, 8.16]], "born_charges_e": [{"site": "La", "mean": 4.21, "tensor": [[3.83, 0, -0.05], [0, 4.63, 0], [-0.21, 0, 4.17]]}, {"site": "Y", "mean": 3.83, "tensor": [[3.78, 0, 0.1], [0, 3.86, 0], [-0.12, 0, 3.85]]}, {"site": "Se1", "mean": -2.67, "tensor": [[-2.87, 0, 0.06], [0, -2.22, 0], [-0.26, 0, -2.91]]}, {"site": "Se2", "mean": -2.68, "tensor": [[-2.65, 0, 0.33], [0, -3.12, 0], [0.4, 0, -2.29]]}, {"site": "Se3", "mean": -2.69, "tensor": [[-2.1, 0, -0.37], [0, -3.15, 0], [-0.32, 0, -2.82]]}], "infrared_active_frequencies_cm-1": [51, 69, 77, 84, 95, 100, 114, 117, 126, 129, 129, 142, 147, 154, 156, 162, 166, 172, 184, 192, 203, 228], "permittivity_that_each_adds": [0.04, 0.37, 0.08, 0.07, 1.27, 0.1, 0.87, 0.22, 0.0, 0.22, 0.03, 2.43, 0.12, 0.25, 0.03, 2.94, 0.0, 0.77, 0.31, 0.2, 0.08, 0.04], "other_optical_frequencies_cm-1": [46, 48, 51, 73, 78, 84, 86, 86, 95, 96, 97, 116, 116, 120, 134, 136, 138, 140, 141, 141, 144, 144, 149, 150, 154, 159, 162, 165, 167, 168, 173, 184, 189, 191, 208], "highest_polar_longitudinal_frequency_cm-1": 237}, "ground_state": {"method": "r²SCAN+rVV10", "program": "dft", "energy_above_hull_meV_per_atom": 3, "magnetic_order": "none"}, "notes_on_the_results": {"notes": ["The least direct gap is only 0.89 eV in r²SCAN+rVV10, whose gaps are usually too narrow, so the electronic permittivity and the figures that grow with it may be too large. In our tests r²SCAN's ε∞ was 7% above measurement in GaAs, but 29% in Cu₂O, whose band edge has d states.", "Of the 10.5 that the ions add to the mean permittivity, 2.94 comes from the vibration at 162 cm⁻¹ (kinetic energy 52% Se, 26% Y and 22% La), 2.43 from that at 142 cm⁻¹ (50% Se, 39% Y and 10% La) and 1.27 from that at 95 cm⁻¹ (78% Se and 21% La). The lowest vibration that adds 0.1 or more is at 69 cm⁻¹ (41% Se, 40% La and 19% Y), and adds 0.37. The polar vibrations' mean frequency, weighted by what each adds and taken over inverse squares, is 127 cm⁻¹.", "The lowest optical vibration's kinetic energy is 62% La and 33% Se, and the highest one's 57% Y and 42% Se.", "The structure's symmetry forbids piezoelectricity.", "The remaining notes are on the crystal's structure and ground state.", "At its size, the gap in r²SCAN+rVV10 is typically 20 to 40% too narrow, by our tests, and can be under half the real one."]}, "run_times": {"this_property": ["r²SCAN+rVV10 finite-difference Γ-point phonons with their ground state (20 atoms, 40 k-points): 4.7 min on 16 vCPUs (Intel Xeon).", "r²SCAN DFPT permittivity and Born charges with their ground state (20 atoms, 40 k-points, further k-points of its own for the field's response): 2.2 min on 16 vCPUs (Intel Xeon).", "Together these used 1.9 vCPU-hours."]}}